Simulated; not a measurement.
{"material": "amorphous SiO₂/largely crystalline HfO₂ with an oxide layer of 75% Al and 25% Ba", "family": "dipole layers between amorphous silica and largely crystalline hafnia", "design": {"dopant": "Ba", "codopant": "Al", "share": 75}, "added_cations_1e14_per_cm2": {"Al": 5.44, "Ba": 1.81}, "method": "Learned potentials made this structure. NEP89 quenched the two films, and PET-MAD relaxed them, and then, with every mass set to 25 u, melted the middle of the stack at 5000 K, held it at 3200 K for 4.5 ps, cooled it to 1400 K in 9 ps and then to 100 K, and relaxed it. r²SCAN at 500 eV (PAW, Γ point, dipole correction) then relaxed it for up to 12 steps, towards 0.12 eV/Å. Atoms tagged 0 stayed where the potentials put them, and those tagged 2 moved as one body. The undoped stacks' and crystalline oxides' values were calculated beforehand in the DFT code, with the same PAW files. A threshold shift is the vacuum step of a blank, which is the same stack with a layer of HfO₂, less this stack's.", "check_against_measurements": "This method missed its check: for six elements, differences between mean shifts were 0.32 V off, where 0.25 was allowed and predicting no change gives 0.44. That supports a large change's direction, and not its size. The other quantities are unchecked. Measured with Al alone, in other stacks: +40 mV for each 10¹⁴/cm² (Suarez-Segovia et al., IEEE Electron Device Letters), and +0.12 V for 0.56 nm of its oxide (Zheng et al., IEEE Transactions on Electron Devices, 2022). No measured shift was compared for Ba.", "limits": "There is no silicon channel, gate metal or fixed charge, and the layer was put at the interface by hand. The potentials have no explicit long-range electrostatics. PET-MAD's energies favour large dipoles more than r²SCAN's do, so it probably exaggerates differences between layers. The slab's free faces can set its gap. The melt's height is fixed by an assumed volume for each oxide, which the added thickness mostly repeats.", "note": "This is one small glass. Its step scatters from glass to glass by 0.6 to 1.2 V, depending on the layer, so only the mean of many is a prediction. A state's shares are as the DFT code divides it among the atoms, and another division would give other shares.", "zero_of_the_shifts": "The blank only adds HfO₂ to HfO₂, which should shift nothing, yet its vacuum step lies 0.26 ± 0.05 V from that of the stack with no layer, for an unknown cause. So the zero of these shifts is unsure by about that much, and those from the blank were mostly more negative than the measured ones.", "threshold_shift_of_all_cells_V": {"mean": -0.43, "standard_error": 0.08, "cells": 127, "mean_from_the_stack_with_no_layer": -0.165}, "r2SCAN": {"vacuum_step_hafnia_less_silica_eV": -0.458, "slab_gap_eV": 4.193, "highest_filled_state_shares": {"O": 0.94, "Si": 0.0, "Hf": 0.01, "Al": 0.04, "Ba": 0.0}, "lowest_empty_state_shares": {"O": 0.62, "Si": 0.09, "Hf": 0.18, "Al": 0.05, "Ba": 0.07}, "threshold_shift_V": -0.426, "largest_force_left_eV_per_angstrom": 0.097, "dopants": {"Al": {"effective_coordination_number": 4.02, "oxygen_bond_angstrom": 1.774, "share_of_its_oxygens_on_Si": 0.33, "share_of_its_oxygens_on_Hf": 0.56}, "Ba": {"effective_coordination_number": 5.47, "oxygen_bond_angstrom": 2.772, "share_of_its_oxygens_on_Si": 0.62, "share_of_its_oxygens_on_Hf": 0.31}}, "Si_O_Si_bridges": 44, "oxygens_on_one_Si": 8, "O_O_bonds": 0}, "structure_from_the_learned_potentials": {"cell_angstrom": [10.5, 10.5, 29.0], "elements": "O Si O O O O Si O O O Si O O Si O O Si Si Si O O Si O O O Si Si O Si O O O Si O O Si Si O O Si O Si O Si O O O O Si Si O O Si O O Si O O Si O O O O O O O Si O O O Si O O O Hf O O O O O Hf O O Hf O O Hf O O O Hf O O O Hf O O O Hf O Hf O O O O O O O O O O O Hf O O Hf Hf Hf O O Hf O O Hf Hf Hf Hf Hf Hf Hf O O O Hf Hf Hf O O O O O O Hf O O O Al Ba O O Al Ba Al O O O O O O Al O Al Al", "tags": "0100100010110011011101001011001101001001100010000001001000010111011011111122122211121122122121122121112221121222221121222221212221111111211112121111111111111111111", "positions_angstrom": [[7.891, 5.193, 6.531], [9.344, 1.955, 10.685], [6.822, 0.282, 8.261], [1.609, 0.13, 8.212], [1.846, 1.736, 10.474], [0.536, 1.276, 6.09], [8.693, 3.921, 7.196], [8.406, 7.182, 8.233], [2.276, 9.465, 10.956], [0.491, 7.145, 8.125], [8.954, 4.714, 10.284], [7.826, 1.874, 10.066], [2.058, 3.404, 5.582], [9.74, 7.282, 9.171], [9.693, 6.132, 10.31], [6.841, 9.007, 10.435], [4.563, 2.6, 8.47], [1.087, 8.311, 10.947], [3.912, 5.005, 12.059], [7.491, 4.864, 10.93], [5.439, 8.671, 7.964], [7.511, 9.692, 14.737], [3.94, 5.146, 5.443], [1.858, 6.798, 5.852], [3.899, 5.5, 10.47], [4.308, 0.776, 6.141], [6.994, 5.455, 12.371], [8.473, 8.612, 17.909], [6.03, 9.64, 9.115], [7.02, 7.79, 6.058], [4.754, 8.912, 12.127], [3.813, 1.145, 12.255], [7.302, 1.797, 8.527], [10.241, 8.595, 10.007], [4.41, 7.724, 5.697], [0.564, 7.515, 6.529], [6.341, 8.583, 11.977], [9.622, 7.086, 5.901], [4.414, 2.258, 5.393], [3.181, 2.202, 11.257], [9.132, 1.228, 12.082], [1.221, 1.483, 9.014], [6.127, 2.892, 8.568], [3.434, 6.524, 6.179], [5.526, 4.682, 12.484], [3.928, 3.719, 7.515], [5.436, 10.142, 5.784], [4.317, 1.161, 7.733], [8.194, 6.815, 6.652], [3.628, 3.622, 5.926], [8.135, 2.38, 7.243], [0.503, 8.254, 12.432], [0.884, 2.815, 6.511], [3.536, 6.479, 7.788], [10.154, 1.338, 9.435], [1.424, 10.497, 6.59], [8.848, 4.271, 8.756], [2.868, 0.084, 5.853], [5.616, 8.594, 6.348], [9.756, 3.5, 11.008], [0.703, 9.109, 6.271], [6.732, 7.058, 12.265], [3.079, 3.6, 12.073], [4.787, 10.36, 9.951], [10.112, 3.799, 6.422], [4.172, 2.596, 10.017], [3.288, 6.669, 9.488], [1.507, 2.741, 8.027], [4.126, 7.978, 9.869], [6.968, 9.549, 13.158], [3.874, 9.285, 10.802], [1.847, 7.008, 10.244], [0.184, 0.201, 14.113], [2.844, 8.397, 19.332], [10.124, 0.56, 22.078], [8.376, 9.944, 21.791], [10.003, 3.32, 19.394], [6.624, 9.622, 23.603], [8.375, 7.221, 21.599], [8.372, 1.971, 21.592], [9.989, 4.46, 17.705], [8.008, 3.583, 17.235], [9.594, 5.605, 15.881], [4.873, 8.475, 23.18], [10.075, 6.38, 19.977], [8.119, 1.018, 17.605], [1.372, 8.476, 23.184], [1.372, 4.698, 21.794], [4.908, 0.786, 17.948], [4.873, 9.945, 21.788], [8.373, 3.222, 23.178], [6.704, 3.267, 19.657], [8.374, 4.696, 21.791], [10.403, 2.746, 16.811], [8.221, 7.326, 19.519], [3.124, 1.929, 23.547], [3.128, 7.181, 23.556], [6.619, 8.538, 19.682], [6.623, 5.81, 22.082], [3.148, 0.81, 19.983], [9.495, 7.524, 16.49], [10.07, 0.811, 19.968], [4.871, 4.697, 21.792], [6.62, 7.182, 23.551], [6.622, 1.93, 23.545], [3.212, 5.961, 19.931], [8.815, 8.669, 14.765], [4.869, 7.222, 21.596], [2.718, 9.421, 16.378], [4.871, 1.971, 21.591], [10.12, 1.928, 23.55], [1.373, 9.946, 21.791], [3.123, 0.56, 22.076], [1.37, 7.224, 21.601], [0.59, 7.98, 15.193], [8.388, 1.941, 19.454], [8.375, 8.474, 23.182], [3.332, 4.714, 17.526], [3.122, 9.622, 23.604], [1.37, 1.973, 21.594], [4.872, 3.222, 23.177], [10.125, 9.621, 23.607], [10.12, 7.179, 23.56], [1.46, 6.866, 19.427], [10.123, 5.812, 22.085], [1.282, 1.977, 19.421], [1.371, 3.224, 23.18], [6.625, 0.559, 22.076], [3.122, 5.812, 22.084], [6.646, 9.911, 18.068], [0.676, 7.701, 17.659], [2.944, 3.199, 19.022], [6.71, 0.706, 19.866], [6.606, 4.688, 18.264], [4.819, 7.385, 19.415], [4.812, 2.197, 19.36], [6.622, 4.37, 23.605], [6.621, 6.014, 19.923], [8.009, 0.764, 14.74], [8.379, 6.003, 17.989], [4.98, 6.007, 17.906], [10.122, 4.369, 23.607], [3.254, 10.043, 18.19], [3.121, 4.37, 23.607], [0.813, 4.686, 14.076], [2.692, 6.349, 16.072], [10.497, 8.972, 13.909], [2.065, 1.533, 15.388], [1.345, 5.183, 18.154], [4.922, 8.793, 17.991], [9.62, 4.622, 14.364], [6.197, 1.792, 12.306], [2.362, 5.228, 14.66], [5.051, 3.515, 17.748], [9.18, 2.861, 14.6], [6.608, 9.472, 16.008], [8.121, 5.107, 13.456], [3.016, 3.907, 15.75], [1.687, 0.854, 17.884], [9.412, 1.318, 13.777], [3.299, 5.842, 13.264], [8.721, 2.189, 16.335], [1.938, 7.893, 16.291]]}, "structure_after_r2SCAN": {"cell_angstrom": [10.5, 10.5, 29.0], "elements": "O Si O O O O Si O O O Si O O Si O O Si Si Si O O Si O O O Si Si O Si O O O Si O O Si Si O O Si O Si O Si O O O O Si Si O O Si O O Si O O Si O O O O O O O Si O O O Si O O O Hf O O O O O Hf O O Hf O O Hf O O O Hf O O O Hf O O O Hf O Hf O O O O O O O O O O O Hf O O Hf Hf Hf O O Hf O O Hf Hf Hf Hf Hf Hf Hf O O O Hf Hf Hf O O O O O O Hf O O O Al Ba O O Al Ba Al O O O O O O Al O Al Al", "tags": "0100100010110011011101001011001101001001100010000001001000010111011011111122122211121122122121122121112221121222221121222221212221111111211112121111111111111111111", "positions_angstrom": [[7.891, 5.193, 6.531], [9.333, 1.939, 10.63], [6.822, 0.282, 8.261], [1.609, 0.13, 8.212], [1.812, 1.707, 10.493], [0.536, 1.276, 6.09], [8.693, 3.921, 7.196], [8.406, 7.182, 8.233], [2.296, 9.429, 10.919], [0.491, 7.145, 8.125], [8.939, 4.723, 10.274], [7.799, 1.881, 10.068], [2.058, 3.404, 5.582], [9.74, 7.282, 9.171], [9.712, 6.127, 10.306], [6.856, 8.959, 10.38], [4.563, 2.6, 8.47], [1.128, 8.259, 10.869], [3.94, 4.949, 11.972], [7.44, 4.927, 10.802], [5.439, 8.671, 7.964], [7.59, 9.553, 14.582], [3.94, 5.146, 5.443], [1.858, 6.798, 5.852], [3.932, 5.422, 10.384], [4.308, 0.776, 6.141], [6.98, 5.426, 12.284], [8.458, 8.306, 17.63], [6.03, 9.64, 9.115], [7.02, 7.79, 6.058], [4.786, 8.907, 12.125], [3.8, 1.072, 12.241], [7.302, 1.797, 8.527], [10.268, 8.604, 9.966], [4.41, 7.724, 5.697], [0.564, 7.515, 6.529], [6.359, 8.55, 11.916], [9.622, 7.086, 5.901], [4.414, 2.258, 5.393], [3.179, 2.14, 11.247], [9.221, 1.046, 11.928], [1.221, 1.483, 9.014], [6.127, 2.892, 8.568], [3.434, 6.524, 6.179], [5.54, 4.619, 12.412], [3.928, 3.719, 7.515], [5.436, 10.142, 5.784], [4.317, 1.161, 7.733], [8.194, 6.815, 6.652], [3.628, 3.622, 5.926], [8.135, 2.38, 7.243], [0.543, 8.076, 12.326], [0.884, 2.815, 6.511], [3.536, 6.479, 7.788], [10.133, 1.401, 9.342], [1.424, 10.497, 6.59], [8.848, 4.271, 8.756], [2.868, 0.084, 5.853], [5.616, 8.594, 6.348], [9.678, 3.486, 11.037], [0.703, 9.109, 6.271], [6.705, 7.026, 12.251], [3.12, 3.541, 12.045], [4.786, 10.336, 9.946], [10.112, 3.799, 6.422], [4.152, 2.531, 10.001], [3.332, 6.636, 9.462], [1.507, 2.741, 8.027], [4.173, 7.927, 9.901], [7.066, 9.547, 13.007], [3.894, 9.251, 10.805], [1.882, 6.97, 10.169], [0.277, 0.007, 13.945], [2.86, 8.007, 18.998], [10.126, 0.168, 21.742], [8.378, 9.551, 21.455], [9.983, 2.965, 19.081], [6.626, 9.229, 23.266], [8.377, 6.828, 21.263], [8.374, 1.578, 21.255], [9.989, 4.139, 17.406], [7.993, 3.288, 16.85], [9.691, 5.329, 15.633], [4.875, 8.082, 22.844], [10.065, 5.966, 19.627], [8.128, 0.715, 17.342], [1.375, 8.084, 22.847], [1.375, 4.305, 21.457], [4.899, 0.456, 17.625], [4.875, 9.552, 21.452], [8.375, 2.829, 22.841], [6.71, 2.909, 19.304], [8.376, 4.303, 21.455], [10.405, 2.419, 16.518], [8.208, 6.961, 19.208], [3.127, 1.537, 23.211], [3.13, 6.788, 23.22], [6.614, 8.168, 19.408], [6.626, 5.417, 21.746], [3.152, 0.444, 19.652], [9.511, 7.232, 16.245], [10.086, 0.442, 19.633], [4.873, 4.304, 21.456], [6.622, 6.789, 23.214], [6.625, 1.537, 23.209], [3.228, 5.572, 19.576], [8.846, 8.49, 14.577], [4.872, 6.829, 21.26], [2.765, 9.097, 16.074], [4.873, 1.578, 21.255], [10.122, 1.536, 23.214], [1.375, 9.553, 21.454], [3.125, 0.168, 21.74], [1.372, 6.831, 21.265], [0.598, 7.711, 14.976], [8.409, 1.597, 19.164], [8.377, 8.081, 22.846], [3.348, 4.388, 17.231], [3.124, 9.23, 23.267], [1.372, 1.58, 21.257], [4.874, 2.829, 22.841], [10.127, 9.228, 23.27], [10.123, 6.786, 23.223], [1.458, 6.481, 19.117], [10.125, 5.419, 21.749], [1.277, 1.613, 19.084], [1.374, 2.831, 22.843], [6.627, 0.166, 21.739], [3.124, 5.419, 21.748], [6.656, 9.583, 17.827], [0.68, 7.396, 17.412], [2.946, 2.834, 18.69], [6.698, 0.345, 19.558], [6.606, 4.336, 17.916], [4.828, 7.016, 19.093], [4.81, 1.851, 19.035], [6.625, 3.977, 23.269], [6.624, 5.639, 19.591], [8.185, 0.596, 14.657], [8.36, 5.691, 17.645], [5.001, 5.671, 17.561], [10.125, 3.976, 23.271], [3.274, 9.682, 17.906], [3.123, 3.977, 23.271], [0.839, 4.524, 13.732], [2.682, 6.051, 15.875], [10.523, 8.791, 13.777], [2.279, 1.17, 15.129], [1.346, 4.81, 17.848], [4.95, 8.457, 17.702], [9.669, 4.43, 14.09], [6.218, 1.763, 12.378], [2.356, 5.002, 14.419], [5.044, 3.166, 17.412], [9.201, 2.709, 14.3], [6.571, 9.31, 15.74], [8.142, 5.027, 13.303], [3.035, 3.632, 15.419], [1.698, 0.489, 17.563], [9.548, 1.158, 13.595], [3.308, 5.816, 13.134], [8.726, 1.872, 16.049], [1.949, 7.596, 16.053]]}, "run_times": ["melt and quench of 2 cells with the learned potential PET-MAD, 64 runs (163 atoms): 2,420 to 5,878 s each on 4 vCPUs (AMD EPYC, Intel Xeon).", "r²SCAN relaxation, 127 runs (163 atoms): 106 to 1,000 s each on 16 vCPUs (AMD EPYC, Intel Xeon).", "HSE06 single point, 4 runs (163 atoms): 404 to 1,352 s each on 16 vCPUs (AMD EPYC, Intel Xeon)."]}